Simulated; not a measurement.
{"formula": "Pd6Sn2P", "space_group": "P-62m", "property": "optical response and colour of a metal", "method": {"name": "r²SCAN", "program": "dft", "known_error": "In our tests on 21 metals, its reflectance near 633 nm missed the measured one by 4 percentage points in the median, but by 19 to 28 in copper, TiN and AuAl₂, and in an earlier test by 38 in VN."}, "notes": ["The spectrum is that of independent particles, without local fields or spin–orbit coupling. The free electrons' damping isn't calculated, but taken as 0.1 eV. The transitions between bands are smeared by 0.1 eV, and their lifetimes, which would smooth peaks and dips, are left out.", "A reflectance is a flat surface's at normal incidence, and the colour is that of its mirror reflection in daylight. They and ε are means over polarisations. The film is free-standing and has that mean ε, and the sunlight is AM1.5G. The sphere is far smaller than the wavelength, and a value for a range is a mean over photon energy.", "The lowest plasmon is taken as the first energy at which ε₁ rises through zero with an ε₂ under 2, or under 5 if that zero is sharp. The strongest peak of energy loss can lie far higher. Over 8 eV ε₁ often grazes zero, so the plasmon can be many eV wide, and another zero could have counted. Its energy hasn't been tested against measurement."], "values": {"unscreened_plasma_energy_of_free_electrons_eV": 4.2, "least_unscreened_plasma_energy_over_polarisations_eV": 3.98, "polarisation_of_plasmon_and_onset": "none, as they are those of the mean ε", "lowest_plasmon_eV": 14.51, "interband_onset_eV": null, "reflectance_percent": {"450 nm": 52, "550 nm": 61, "633 nm": 62, "650 nm": 62}, "permittivity_at_633_nm": {"ε1": -4.5, "ε2": 29}, "interband_ε2": {"0.5 eV": 29, "0.75 eV": 30, "1 eV": 25, "1.25 eV": 27, "1.5 eV": 32, "2 eV": 27, "3 eV": 11, "5 eV": 7.5}, "plasmonic_quality_−ε1/ε2_at_633_nm": 0.15, "colour_CIELAB": {"L*": 82, "a*": -2, "b*": 7, "C*": 7}, "sunlight_absorbed_by_an_opaque_piece_percent": 42, "daylight_through_a_10_nm_film_percent": 20, "width_of_hyperbolic_range_eV": 0.0, "absorption_of_a_small_sphere_in_water_um2_per_um3": {"400 to 700 nm": 17, "700 to 1350 nm": 4.3}, "mean_interband_ε2_from_800_to_2500_nm": 29}, "structure": {"cell": {"a": 6.979, "c": 3.43}, "sites": [["Pd", "3f", 0.2453, 0, 0], ["Pd", "3g", 0.6153, 0, 0.5], ["Sn", "2c", "1/3", "2/3", 0], ["P", "1b", 0, 0, 0.5]], "relaxed_in": "r²SCAN", "starting_structure": "a calculated one from the Alexandria database"}, "ground_state": {"method": "r²SCAN", "program": "dft", "energy_above_hull_meV_per_atom": 4, "magnetic_order": "none"}, "notes_on_the_results": {"notes": ["The free electrons' plasma energy is 4.20 eV (4.3 across c and 4.0 along c). The mean ε₁ first rises through zero at 0.85 eV, but with an ε₂ of 29 that is too damped to count as a plasmon. The lowest zero that is sharp, or has little loss, is the plasmon at 14.51 eV.", "Up to 8 eV, the mean ε₂ of the transitions between bands has local peaks of 32 at 0.6 eV and 32 at 1.5 eV. It is already over 1 at 0.3 eV, the lowest energy that is looked at, so no onset is given. A clear window, in which it stays under 1 just above the plasmon, is looked for only where the plasmon lies under 5 eV.", "At 633 nm, depending on the polarisation, it reflects 64% across c and 59% along c, a contrast of 5 points.", "The absorption of a small sphere of it in water has no strong, clear peak between 0.5 and 5 eV, but rises to 59 μm² per μm³ by 5 eV. The sphere's plasmon needs ε₁ near −3.5 and a small ε₂.", "From 4.80 eV to 6.49 eV, ε₁ is negative for one polarisation and positive for another, and that is the widest of several such stretches. But to count as hyperbolic it has to be larger in size than ε₂ in both, and no such range is 0.05 eV wide. Within that stretch it comes nearest at 5.55 eV, where ε is −0.59 + 5.8i across c and 0.62 + 5.9i along c."]}, "run_times": {"this_property": ["r²SCAN single point with independent-particle optics (9 atoms, 637 k-points, 147 bands, k·p interpolation between the k-points): 2.5 min on 4 vCPUs (AMD EPYC)."]}}